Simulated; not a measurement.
{"step": "N–H → bare N + H in a nearby bond, in a cell of charge +1", "site": "a dangling bond on N, backed by two Si", "place": "0.1 Å into the amorphous Si₃N₄ from interface 1, Si(001) under Si₃N₄", "stack": "Si₃N₄ on Si(001)", "series": ["H that leaves one passivated site, to end in a nearby bond (at H128, a dangling bond on N, backed by two Si) in a stack of Si₃N₄ on Si(001), by the charge", "the step X–H → bare X + H in a nearby bond, in a cell of charge +1 (X is the site's own atom), at the dangling bonds in a stack of Si₃N₄ on Si(001)"], "model": "The clean cell has 253 atoms and is 11.5 × 11.5 Å in the plane. It repeats 19 Å of Si and 10 Å of amorphous Si₃N₄, with no vacuum. In the plane the Si has r²SCAN's lattice constant (a = 5.444 Å). The film is one small network of about 2.9 g/cm³, which stands in for the glass. 12% of its atoms are H, which its band edges and permittivity leave out. The channel's atoms with one, two and three bonds to N number 1, 6 and 2 at interface 1, and 2, 5 and 3 at interface 2. The cell has one twofold N atom and one fourfold N atom. The cell is one of 48 networks that were annealed by switching bonds under a model of springs, with 18 H atoms on chosen sorts of site. The learned potential PET-MAD relaxed the lowest, and r²SCAN chose among eight for a low energy, a clean gap, a small field in the channel and a usual density. The cell was aged until 47 anneals and pushes with PET-MAD proposed nothing that r²SCAN put 0.01 eV lower. r²SCAN then relaxed its atoms and its period. A real interface has many local structures, and this is only one.", "method": "Plane-wave PAW DFT in our DFT code, with waves that fade out about a cutoff of 510 eV and end at 561, the one k-point (¼, ¼, ¼) and 0.01 eV of Gaussian smearing. A model of springs sketched routes for this step, with its possible partners and the sides from which they meet. A learned potential followed those, and proposed 2 routes. The meta-GGA r²SCAN took a single point at each one's top, and relaxed the ends of each, with all atoms free in a fixed lattice. It ran a climbing-image nudged elastic band of five inner images on 1 of them. The values in the screened hybrid HSE06 and the double range-separated hybrid HISS are single points on r²SCAN's structures. A charge's periodic images are removed by this study's own solution of Komsa and Pasquarello's model for layered dielectrics. A band edge is the bulk's in the same functional, lined up by the potential in its layer. Every functional's start, top and end were solved with a search for lower electronic states. This is one step at one site of one model, and another mechanism can be lower. The energies have no vibrations, tunnelling or temperature.", "known_errors": "Against 10 measured activation energies of H₂'s reaction with dangling bonds and of the H's loss, with zero-point terms, HSE06 was 0.35 eV off on average (16% of their size). That missed our marks, but beat predicting no change between like cases. The others' mean misses were: HISS 0.36 eV (17%), r²SCAN 0.39 eV (18%). At the Si and Ge of a channel, its barriers counted from H₂ in the gas were on average 0.33 eV too low (21%), and its energies to free an H atom 0.48 eV too high (18%). Some of the measured barriers count from H₂ dissolved in the oxide, which could move that first error by 0.1 eV (6%) either way. Those are all in Si, SiGe, SiC or SiO₂, and no other material's, passivant's or step's energy was checked. This stack's HSE06 barrier for holes from Si into amorphous Si₃N₄, as a mean over its interfaces, is 0.43 eV (23%) under the median of 5 laboratories' measurements. This stack's HSE06 barrier for electrons from the valence edge of Si into amorphous Si₃N₄, as a mean over its interfaces, is 0.20 eV (6%) under one laboratory's measurement. At the nitride's K centre (a dangling bond on Si with three N behind it), HSE06 had the neutral's spin on that Si, as measured, at 6 of 6 sites, and the measured negative U at 2 of 6 sites (with no value at 1). The mean of its two levels was 1.22 eV too low (27% of the gap). This is no independent check. In 162 cases drawn at random, a wider search from another seed found a top over 0.1 eV lower in r²SCAN for 11, by up to 1.05 eV (65% of its barrier). In 124 cases, VASP's r²SCAN barrier on the same structures differed by 0.01 eV on average (0.9%).", "notes": ["The hybrids' values are single points on r²SCAN's path.", "In HSE06, HISS and r²SCAN throughout the step a carrier stays in the stack's own bands, or on atoms further from the site, so the reacting atoms have another charge than the cell's, and the energies have no correction."], "conventions": "The reaction energy is the end's less the start's. Each is this route's own local minimum, with the reactants or the products side by side, and their lowest form can lie well under it. Atoms keep their numbers in the clean stack, but for added ones and the site's own H, which follow those, and z runs across the layers. Each near atom is given in one periodic image, so a bond may cross the cell's edge. An IAO charge is an atom's charge in our DFT code's intrinsic atomic orbitals. This thin cell's gap is wider than the bulk's, so it can hold a carrier on atoms that it would leave in a thick layer.", "bonds_in_r²SCAN": {"broken": ["Si107–Si111", "N127–H254"], "formed": ["Si107–H254", "Si111–H254"]}, "barrier_eV": {"HSE06": 2.53, "HISS": 2.76, "r²SCAN": 2.36}, "reverse_barrier_eV": {"HSE06": 0.75, "HISS": 0.95, "r²SCAN": 0.72}, "reaction_energy_eV": {"HSE06": 1.78, "HISS": 1.81, "r²SCAN": 1.64}, "agreement_of_the_functionals": {"spread_of_the_barrier": "0.40 eV, or 16% of HSE06's barrier", "all_give_the_reaction_energy_one_sign": true}, "paths": {"r²SCAN": {"distance_along_it_angstrom": [0.0, 0.48, 1.1, 1.62, 2.09, 2.5, 2.91], "uncorrected_energy_eV": [0.0, 0.12, 1.11, 2.36, 1.92, 1.7, 1.64], "lengths_angstrom": {"Si107–Si111": [2.38, 2.39, 2.5, 2.62, 2.85, 3.06, 3.15], "Si107–H254": [3.23, 2.94, 2.34, 1.84, 1.56, 1.53, 1.53], "Si111–H254": [2.34, 2.22, 1.84, 1.72, 1.79, 1.77, 1.74], "N127–H254": [1.02, 1.02, 1.07, 1.57, 2.04, 2.27, 2.41]}}}, "hydrogen's_vibrations_in_r²SCAN": {"moving_atoms_with_all_others_held": ["H254"], "harmonic_modes_per_cm": {"start": [361, 1138, 3350], "top": ["1226i", 724, 1428], "end": [527, 684, 2026]}, "zero_point_energy_to_add_eV": {"barrier": {"H": -0.167, "D": -0.118}, "reverse_barrier": {"H": -0.067, "D": -0.048}, "reaction_energy": {"H": -0.1, "D": -0.071}}}, "rates": {"about": "Estimates as (kT/h) exp(−barrier/kT), with any zero-point term above, and with no entropy or tunnelling. They are for atoms that already lie as at that end, so the supply of a reactant isn't in them. A barrier under 0.15 eV has none, nor has a path with no top between its ends, or an end that is held or that lies over a dip. The isotope ratio is from the harmonic partition functions of the modes above. An error of 0.1 eV is a factor of 18 at 125 °C, and of 6 at 400 °C.", "forward at 125 °C": {"log10_per_second": {"HSE06": -17.0, "HISS": -19.9, "r²SCAN": -14.8}, "spread_in_decades": 5.1, "rate_over_that_with_D_for_every_moving_H": 4.7}, "forward at 400 °C": {"log10_per_second": {"HSE06": -4.5, "HISS": -6.3, "r²SCAN": -3.3}, "spread_in_decades": 3.0, "rate_over_that_with_D_for_every_moving_H": 2.6}, "reverse at 125 °C": {"log10_per_second": {"HSE06": 4.3, "HISS": 1.7, "r²SCAN": 4.7}, "spread_in_decades": 3.0, "rate_over_that_with_D_for_every_moving_H": 2.0}, "reverse at 400 °C": {"log10_per_second": {"HSE06": 8.0, "HISS": 6.5, "r²SCAN": 8.3}, "spread_in_decades": 1.8, "rate_over_that_with_D_for_every_moving_H": 1.7}}, "electrons_in_HSE06": {"gap of Si, eV": 1.13, "start": {"iao_charges": {"H254": 0.32, "N127": -1.02, "Si107": -0.09, "Si111": 0.87}, "hirshfeld_spins": {"Si16": 0.02, "N247": 0.02, "Si17": 0.02, "Si30": 0.02}}, "top": {"iao_charges": {"H254": 0.17, "N127": -1.1, "Si107": -0.1, "Si111": 1.03}, "hirshfeld_spins": {"Si16": 0.03, "N247": 0.03, "Si9": 0.02, "Si17": 0.02}}, "end": {"iao_charges": {"H254": -0.13, "N127": -1.13, "Si107": 0.17, "Si111": 1.09}, "hirshfeld_spins": {"Si16": 0.04, "N247": 0.03, "Si17": 0.03, "Si9": 0.02}}}, "ends_in_r²SCAN": {"start": [{"atom": "H254", "bonds_angstrom": {"N127": 1.017}}, {"atom": "N127", "bonds_angstrom": {"H254": 1.017, "Si183": 1.709, "Si111": 1.736}, "bond_angles_degrees": [111.7, 114.0, 128.4]}, {"atom": "Si107", "bonds_angstrom": {"Si116": 2.328, "Si98": 2.363, "Si96": 2.38, "Si111": 2.38}, "bond_angles_degrees": [97.6, 98.7, 109.3, 110.6, 114.0, 122.5]}, {"atom": "Si111", "bonds_angstrom": {"N127": 1.736, "N151": 1.762, "Si102": 2.35, "Si107": 2.38}, "bond_angles_degrees": [101.9, 105.6, 108.9, 109.5, 113.8, 116.7]}], "end": [{"atom": "H254", "bonds_angstrom": {"Si107": 1.529, "Si111": 1.739}, "bond_angles_degrees": [149.2]}, {"atom": "N127", "bonds_angstrom": {"Si111": 1.622, "Si183": 1.644}, "bond_angles_degrees": [121.0]}, {"atom": "Si107", "bonds_angstrom": {"H254": 1.529, "Si116": 2.311, "Si98": 2.327, "Si96": 2.366}, "bond_angles_degrees": [99.8, 101.1, 106.5, 108.3, 117.3, 122.2]}, {"atom": "Si111", "bonds_angstrom": {"N127": 1.622, "N151": 1.711, "H254": 1.739, "Si102": 2.341}, "bond_angles_degrees": [91.7, 92.4, 109.1, 114.8, 116.1, 123.5]}]}, "near_atoms_in_r²SCAN_angstrom": {"start": {"H254": [-0.29, -0.56, 1.19], "N127": [-1.01, 0.15, 1.12], "Si111": [-0.76, 1.31, -0.15], "Si107": [1.1, 0.64, -1.47], "Si183": [-2.49, -0.39, 1.79], "N151": [-0.6, 2.91, 0.56], "N222": [-0.01, -2.88, 1.33], "Si102": [-2.55, 1.0, -1.64], "H152": [0.12, 2.87, 1.3], "Si116": [3.07, 1.08, -0.3], "Si98": [1.14, -1.37, -2.7], "H150": [-0.55, 1.43, 3.44], "N245": [-2.65, -2.12, 1.82], "H119": [2.93, 2.57, -0.49], "Si96": [1.19, 2.52, -2.94], "N201": [-3.9, 0.21, 0.93], "Si161": [1.56, -3.15, 2.05], "Si163": [-1.29, -2.92, 2.57], "H144": [-0.14, -1.43, 3.99], "N231": [-2.51, -0.05, 3.57], "N234": [1.73, -2.17, 3.47], "Si110": [-4.31, 1.46, -0.22], "N149": [-0.05, 1.99, 4.13], "Si113": [-0.64, 4.48, -0.22], "N143": [-0.88, -2.12, 4.05], "Si89": [3.13, -1.3, -4.02]}, "top, those over 0.1 Å from the start": {"H254": [0.0, 0.0, 0.0], "N127": [-1.0, 0.26, 1.18], "Si111": [-0.96, 1.43, -0.01], "Si107": [1.07, 0.54, -1.39], "Si96": [1.13, 2.47, -2.87]}, "end, those over 0.1 Å from the start": {"H254": [0.24, 0.6, -0.63], "N127": [-1.08, 0.39, 1.38], "Si111": [-1.06, 1.45, 0.15], "Si107": [1.36, 0.58, -1.67], "N151": [-0.52, 3.02, 0.57], "H152": [0.19, 2.97, 1.32], "Si98": [1.2, -1.45, -2.79], "H150": [-0.51, 1.49, 3.33]}}, "run_times": ["r²SCAN relaxation in our DFT code (253 atoms): 48 s on 16 vCPUs (AMD EPYC).", "r²SCAN single point with a search for lower states in our DFT code, 4 runs (253 atoms): 81 to 329 s each on 16 vCPUs (AMD EPYC, Intel Xeon, Intel Xeon 6975P-C).", "sketches of the reaction's routes from a model of springs: 4 s on 2 vCPUs (Intel Xeon).", "searches for saddles and their ends with a learned potential, and not DFT (253 atoms): 19 s on one shared H100.", "r²SCAN single point in our DFT code, 2 runs (253 atoms): 66 to 85 s each on 16 vCPUs (AMD EPYC).", "r²SCAN relaxation of a reaction's end in our DFT code, 4 runs (253 atoms): 175 to 579 s each on 16 vCPUs (AMD EPYC, Intel Xeon).", "r²SCAN elastic band in our DFT code (253 atoms): 2,150 s on 16 vCPUs (Intel Xeon).", "HSE06 single point with a search for lower states in our DFT code, 3 runs (253 atoms): 803 to 928 s each on 32 vCPUs (AMD EPYC, Intel Xeon).", "HSE06 single point with a search for lower states in our DFT code (253 atoms): 26 s on one H200.", "HISS single point with a search for lower states in our DFT code, 3 runs (253 atoms): 689 to 1,190 s each on 32 vCPUs (Intel Xeon).", "HISS single point with a search for lower states in our DFT code (253 atoms): 42 s on one H200.", "r²SCAN displacements of hydrogen in our DFT code, 3 runs (253 atoms): 382 to 525 s each on 16 vCPUs (AMD EPYC, Intel Xeon)."]}